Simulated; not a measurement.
{"formula": "Sr3Al2TaO9", "space_group": "P-3m1", "property": "plasma frequency and Fermi velocity", "method": {"name": "r²SCAN", "program": "The DFT code and BoltzTraP2 26.3.1", "known_error": "In our tests on 28 metals, its plasma frequencies missed the measured ones by 13% in the median and were mostly too high, most of all in the magnets Fe and FeSn, at 1.7 and 2.6 times the measured."}, "notes": ["BoltzTraP2 interpolated the bands from 204 irreducible k-points. The sums over the Fermi surface are at 300 K, without spin–orbit coupling. The plasma frequency is Drude's, unscreened. All electrons are taken to have one mean free path λ, which isn't calculated. Correlations that make electrons heavier are left out.", "These are the figures of the magnetic order that is given, and can change much with that order.", "The remaining notes are on the crystal's structure and ground state.", "r²SCAN can give a metal moments that are too large, or that the real one lacks, and can choose the wrong order."], "caution": "The crystal's structure or ground state is in some doubt; see the notes after the results.", "values": {"plasma_frequency_eV": 1.53, "rms_fermi_velocity_1e5_m_per_s": 2.23, "resistivity_times_mean_free_path_1e-16_ohm_m2": 47.7, "lowest_plasma_frequency_eV": 0.27, "highest_plasma_frequency_eV": 1.86, "resistivity_times_mean_free_path_along_best_axis_1e-16_ohm_m2": 32.1, "resistivity_times_mean_free_path_along_worst_axis_1e-16_ohm_m2": null}, "structure": {"cell": {"a": 5.453, "c": 6.727}, "sites": [["Sr", "1a", 0, 0, 0], ["Sr", "2d", "1/3", "2/3", 0.3227], ["Al", "2d", "1/3", "2/3", 0.8384], ["Ta", "1b", 0, 0, 0.5], ["O", "3e", 0.5, 0, 0], ["O", "6i", 0.1699, 0.8301, 0.6708]], "relaxed_in": "r²SCAN", "starting_structure": "a calculated one from the Alexandria database"}, "ground_state": {"method": "r²SCAN", "program": "dft", "energy_above_hull_meV_per_atom": 37, "magnetic_order": "antiferromagnetic", "kind_of_order_is_decided_in_this_method": false}, "notes_on_the_results": {"notes": ["The plasma frequency is 1.86 eV in the ab plane and 0.27 along c, with a root mean square of 1.53. On their own k-mesh, these sums have 0.21 states per eV and atom at the Fermi level.", "The resistivity times λ is 32.1 × 10⁻¹⁶ Ω m² in the ab plane and 1500 along c, with a harmonic mean of 47.7. A product of over 999 isn't given as a value, since it is only rough, and the k-mesh's noise can make it far too low.", "The remaining notes are on the crystal's structure and ground state.", "The magnetic order is undecided, since the lowest states are too close to rank with confidence.", "The ground state's Fermi level lies about 0.3 eV below a gap of about 4.1 eV, with 2 holes between them for every 30 atoms. The crystal's carriers and moments are those of holes in its anions' p bands. A functional without exact exchange spreads such holes too far, and so can a hybrid on the same symmetric structure. A real crystal would probably trap them, on single anions or in bonds between two, and not be a magnetic metal."]}, "run_times": {"this_property": ["r²SCAN single point with band energies, 5 runs (30 atoms, 243 k-points, spin-polarised): from 24 s (bands at 31 k-points) to 2.4 min (bands at 320 k-points) on 16 vCPUs (AMD EPYC), summing to 5.8 min.", "BoltzTraP2, band interpolation and Boltzmann transport, 3 runs (30 atoms, 16 bands): from 3 s (31 irreducible k-points) to 3 s (204 irreducible k-points) on 4 vCPUs (Intel Xeon), summing to 9 s.", "Together these used 93 vCPU-minutes."]}}